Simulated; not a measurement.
{"formula": "BeCN2", "space_group": "I-4m2", "property": "Seebeck coefficient against doping and temperature", "of": {"carriers": "electrons"}, "method": {"name": "Boltzmann equation at a constant relaxation time, on HSE06's bands with spin–orbit coupling, as our own script fitted them to its levels and r²SCAN's", "program": "The DFT code and BoltzTraP2 26.3.1", "known_error": "In our only tests with gaps over 1 eV in r²SCAN, on three oxides and TiCoSb, whose gaps reach 2.2 eV, it fell short of all 14 measured coefficients, typically by a third."}, "notes": ["BoltzTraP2 interpolated the bands from 394 k-points that symmetry leaves distinct, and misses further points near the edges by about 1 meV.", "Each mass is that of one parabolic band with as many electrons and the same conductivity or Seebeck coefficient.", "The values without an axis are for grains of all orientations side by side.", "While one sign of carrier conducts, the coefficient depends on how the relaxation time changes with energy, and not on its length. The second set of values has scattering in proportion to the density of states, which in doped crystals missed measurements by more, nearly always falling short, and sometimes had the wrong sign.", "Doping only moves the Fermi level in the static crystal's bands, which is crude at 10²¹ per cm³. Phonon drag and polarons are left out, and whether the crystal can be so doped or so heated isn't calculated.", "The remaining notes are on the crystal's structure and ground state.", "The gap in r²SCAN is typically 20 to 30% too narrow, by our tests."], "caution": "Some of these results are doubtful; see the notes after them.", "structure": {"cell": {"a": 2.97, "c": 8.571}, "sites": [["Be", "2a", 0, 0, 0], ["C", "2c", 0, 0.5, 0.25], ["N", "4f", 0, 0.5, 0.1076]], "relaxed_in": "r²SCAN", "starting_structure": "a calculated one from the Alexandria database"}, "values": {"net_doping_per_cm3": [1e+18, 1e+19, 1e+20, 1e+21], "seebeck_coefficient_microvolt_per_K": {"300 K": [-552, -355, -170, -50], "600 K": [-646, -448, -256, -107], "900 K": [-714, -516, -321, -158]}, "seebeck_coefficient_with_scattering_by_density_of_states_microvolt_per_K": {"300 K": [-502, -306, -130, -21], "600 K": [-591, -393, -202, -43], "900 K": [-641, -443, -248, -75]}, "seebeck_coefficient_by_axis_microvolt_per_K": {"a": {"300 K": [-552, -355, -170, -50], "600 K": [-646, -448, -256, -108], "900 K": [-714, -516, -322, -160]}, "c": {"300 K": [-552, -355, -170, -50], "600 K": [-646, -448, -256, -107], "900 K": [-713, -515, -321, -158]}}, "conductivity_over_relaxation_time_1e18_per_ohm_m_s": {"300 K": [0.039, 0.39, 3.9, 36], "600 K": [0.038, 0.38, 3.8, 36], "900 K": [0.037, 0.37, 3.6, 34]}, "conductivity_over_relaxation_time_by_axis_1e18_per_ohm_m_s": {"a": {"300 K": [0.018, 0.18, 1.8, 16], "600 K": [0.017, 0.17, 1.7, 16], "900 K": [0.017, 0.17, 1.6, 16]}, "c": {"300 K": [0.082, 0.82, 8.2, 76], "600 K": [0.08, 0.8, 7.9, 75], "900 K": [0.076, 0.76, 7.6, 72]}}, "fermi_level_above_the_conduction_band_bottom_eV": {"300 K": [-0.1, -0.04, 0.04, 0.22], "600 K": [-0.26, -0.14, -0.01, 0.2], "900 K": [-0.44, -0.26, -0.07, 0.17]}, "conductivity_mass_in_electron_masses": {"300 K": [0.72, 0.72, 0.72, 0.77], "600 K": [0.74, 0.74, 0.74, 0.79], "900 K": [0.77, 0.77, 0.78, 0.82]}, "seebeck_mass_in_electron_masses": {"300 K": [1.6, 1.6, 1.6, 1.7], "600 K": [1.6, 1.6, 1.6, 2.0], "900 K": [1.8, 1.8, 1.9, 2.2]}, "highest_power_factor_over_relaxation_time_1e10_W_per_m_K2_s": {"300 K": 12, "600 K": 41, "900 K": 86}, "doping_at_that_power_factor_per_cm3": {"300 K": 2e+20, "600 K": 1e+21, "900 K": 1e+21}, "seebeck_coefficient_at_that_power_factor_microvolt_per_K": {"300 K": -130, "600 K": -107, "900 K": -158}, "gap_of_these_bands_eV": 5.0}, "ground_state": {"method": "r²SCAN", "program": "dft", "energy_above_hull_meV_per_atom": 57, "magnetic_order": "none"}, "notes_on_the_results": {"notes": ["The bands are r²SCAN's, corrected by a fit to HSE06's own levels at 68 k-points. Near the edges the fit misses a point that is left out of it by about 1 meV, on average.", "The bands have a gap of 5.00 eV, against a gap of 4.12 eV in r²SCAN with spin–orbit coupling.", "Within 0.3 eV of their bottom, the conduction bands have minima at the zone-boundary point k = (0.5, 0.5, 0) (2 valleys) and at a point near k = (0.36, 0, 0.99) (4 valleys, 0.30 eV higher). Here k is in the reciprocal axes of the conventional cell. Valleys with a barrier of under 15 meV between them count as one.", "The highest power factor is sought among the dopings of 10¹⁷ to 10²¹ per cm³ that give the coefficient the carriers' own sign, and leave the Fermi level within 0.5 eV of the gap. At 600 and 900 K it is still rising at one of those limits.", "The remaining notes are on the crystal's structure and ground state.", "The crystal lies 57 meV per atom above another structure of this formula, one from our own calculations in space group Cmc2_1."]}, "run_times": {"this_property": ["r²SCAN+SOC single point with band energies, 4 runs (4 atoms, 243 k-points): from 6 s (bands at 20 k-points) to 11 s (bands at 178 k-points) on 4 vCPUs (AMD EPYC), summing to 35 s.", "Gaussian-process model of a hybrid's correction to the bands, 3 runs: 1 to 2 s each on 4 vCPUs (AMD EPYC), summing to 4 s.", "HSE06+SOC single point with band energies, 2 runs (4 atoms, 147 k-points, light settings): 11 s (bands at 20 k-points) and 12 s (bands at 28 k-points) on 16 vCPUs (AMD EPYC).", "BoltzTraP2, band interpolation and Boltzmann transport (4 atoms, 8 bands, 394 irreducible k-points): 11 s on 4 vCPUs (AMD EPYC).", "BoltzTraP2, band interpolation and search for valleys (4 atoms, 8 bands, 394 irreducible k-points): 8 s on 4 vCPUs (AMD EPYC).", "Together these used 10 vCPU-minutes."]}}